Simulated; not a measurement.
{"formula": "Rb3PbPu3S8", "space_group": "R-3m", "property": "relaxed structure and formation energy", "method": {"name": "r²SCAN+rVV10", "program": "dft", "known_error": "On compounds of Pa to Cm in our tests, with or without rVV10, it missed over 50 measured formation enthalpies by 0.07 to 0.08 eV per atom and 147 volumes by 2.2% on average."}, "notes": ["A learned potential took the relaxation's first steps, and DFT finished it. No distortion of lower symmetry was looked for, except any that an order of spins or orbitals brings, so the crystal may be unstable against one.", "The values with spin–orbit coupling rest on a further run, with no atom moved and the spins started along c. All the others leave it out. With Pa to Cm we haven't tested the coupling's effect on the formation energy against measurement, and it can differ much between functionals and between programs.", "The hull is built from a list of measured and predicted phases of these elements, in the same method. Most of those were relaxed by a learned potential and then loosely by DFT, which in a few left the potential's cell as it was.", "In our tests the cohesive energies of Th to Cm missed by up to 1 eV per atom.", "Without spin–orbit coupling, which lowers free atoms of Tl, Pb, Bi and Po, the cohesive energy is too high.", "The density takes Pu's mass number as 244.", "A label such as S1 counts that element's sites, in the structure's order.", "The formation energy is relative to bcc Rb, fcc Pb, distorted δ-Pu (not its usual form, antiferromagnetic in r²SCAN+rVV10, unlike the real metal) and orthorhombic S₈.", "Our list of phases has no other structure of this formula, so none was compared.", "A partly filled 5f shell has several states in r²SCAN, and a calculation can end in one that is up to 0.1 eV per atom above the lowest, with another gap and another ranking of the magnetic orders.", "The moments on plutonium are the spins alone, without the orbital moment, which opposes the spin and is usually as large or larger. The real moments on plutonium, and their order, may be quite different, or they may vanish. With five 5f electrons plutonium's real moment is about 1 μB at most, and with six it is zero, so a larger spin here doesn't mean a larger real moment.", "Plutonium has no stable isotope, so this crystal is radioactive.", "r²SCAN+rVV10 can give a metal moments that are too large, or that the real one lacks, and can choose the wrong order."], "caution": "Some of these results are doubtful; see the notes after them.", "structure": {"cell": {"a": 8.222, "c": 22.626}, "sites": [["Rb", "9d", 0.5, 0, 0.5], ["Pb", "3a", 0, 0, 0], ["Pu", "9e", 0.5, 0, 0], ["S", "6c", 0, 0, 0.2692], ["S", "18h", 0.1549, 0.8451, 0.6021]], "relaxed_in": "r²SCAN+rVV10", "before_relaxation": {"source": "a calculated one from the Alexandria database", "space_group": "R-3m", "cell": {"a": 8.249, "c": 22.927}, "sites": [["Rb", "9d", 0.5, 0, 0.5], ["Pb", "3a", 0, 0, 0], ["Pu", "9e", 0.5, 0, 0], ["S", "6c", 0, 0, 0.2704], ["S", "18h", 0.1543, 0.8457, 0.6038]]}}, "values": {"formation_energy_eV_per_atom": -1.651, "energy_above_hull_meV_per_atom": 19, "cohesive_energy_eV_per_atom": 4.41, "band_gap_eV": 0.0, "states_at_fermi_level_per_eV_per_atom": 0.56, "unenhanced_sommerfeld_coefficient_mJ_per_K2_per_mol_of_atoms": 1.33, "density_g_per_cm3": 5.46, "volume_Å3_per_atom": 29.43, "magnetic_order": "ferromagnetic", "kind_of_order_is_decided_in_this_method": false, "net_moment_μB_per_formula_unit": 13.0, "formation_energy_with_spin_orbit_eV_per_atom": -1.645, "band_gap_with_spin_orbit_eV": 0.0, "states_at_fermi_level_with_spin_orbit_per_eV_per_atom": 0.85, "dimensions_of_bonding": 3, "is_polar": false, "nearest_neighbours_Å": {"Pu–S": 2.72, "Pb–S": 2.93, "Rb–S": 3.32}, "neighbours": {"Rb": "6 S (2 at 3.32 and 4 at 3.38 Å) [RbS₆ octahedron, angles 76 to 104°]", "Pb": "6 S at 2.93 Å [PbS₆ octahedron, angles 83 to 97°]", "Pu": "6 S (4 at 2.72 and 2 at 2.78 Å) [PuS₆ octahedron, angles 83 to 97°]", "S1": "3 Pu at 2.78 Å and 3 Rb at 3.32 Å", "S2": "2 Pu at 2.72 Å, 1 Pb at 2.93 Å and 2 Rb at 3.38 Å"}, "lowest_mixture_of_other_formulas": [{"formula": "RbPuS2", "space_group": "R-3m", "share_of_atoms": 0.533, "formation_energy_eV_per_atom": -1.953, "structure_is_by_analogy": true}, {"formula": "RbPu2S6", "space_group": "Immm", "share_of_atoms": 0.2, "formation_energy_eV_per_atom": -1.566, "structure_is_by_analogy": true}, {"formula": "PbS", "space_group": "Fm-3m", "share_of_atoms": 0.133, "formation_energy_eV_per_atom": -0.671, "structure_is_from": "the Materials Project"}, {"formula": "Rb2PuS3", "space_group": "C2/m", "share_of_atoms": 0.133, "formation_energy_eV_per_atom": -1.693, "structure_is_from": "Alexandria"}], "energy_above_that_mixture_meV_per_atom": 19}, "notes_on_the_results": {"notes": ["The states at the Fermi level are averaged over about 0.1 eV. Its bands overlap so little that this average may be what gives it most of them, so they and the Sommerfeld coefficient are only rough.", "Through its 6 S, Pb shares edges with 6 Pu. Through its 6 S, Pu shares edges with 2 Pb and 4 Pu. That count leaves out Rb.", "The magnetic order is undecided, since an order that lay near or below parallel spins in rougher runs has no final run on this structure.", "A distortion to a lower symmetry strains the crystal by up to 0.8% and shifts atoms by up to 0.01 Å, which is averaged out in the structure that is given.", "Any gap is under 0.05 eV, as the valence and conduction bands touch or nearly do. r²SCAN puts the filled 5f levels of plutonium too high and the empty ones too low, which can close a gap, and then makes its magnetic order unreliable.", "Spin–orbit coupling's change in the states at the Fermi level is so large that it may come from a sharp peak in the density of states, and is then unreliable."]}, "run_times": {"relaxation_and_ground_state": ["The learned potential PET-OMat, first guess at the structure, which DFT may not use (15 atoms): 13 s on 4 vCPUs (AMD EPYC).", "r²SCAN+rVV10 single point (15 atoms, 25 k-points, spin-polarised): 2.8 min on 4 vCPUs (Intel Xeon).", "r²SCAN+rVV10 single point, 8 runs (spin-polarised): from 39 s (15 atoms, 108 k-points, light settings) to 7.7 min (30 atoms, 54 k-points, light settings) on 16 vCPUs (Intel Xeon), summing to 20 min.", "r²SCAN+rVV10 relaxation, 4 runs (15 atoms, spin-polarised): from 2.5 min (192 k-points, 2 steps) to 13 min (100 k-points, 9 steps) on 16 vCPUs, summing to 29 min.", "r²SCAN+rVV10 single point with band energies, 2 runs (15 atoms, 192 k-points, spin-polarised): 4.4 min (bands at 44 k-points) and 4.6 min (bands at 150 k-points) on 16 vCPUs (Intel Xeon).", "r²SCAN+rVV10 single point with density of states (15 atoms, 48 k-points, 384-point k-mesh for the density of states, spin-polarised): 7.9 min on 16 vCPUs (Intel Xeon).", "r²SCAN+rVV10+SOC single point with density of states (15 atoms, 48 k-points, 384-point k-mesh for the density of states): 13 min on 16 vCPUs (AMD EPYC).", "Together these used 21 vCPU-hours."]}}